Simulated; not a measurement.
{"formula": "ZrO2", "space_group": "P4_2/nmc", "property": "point defect", "of": {"defect": "interstitial Cu"}, "method": {"name": "HSE06 supercell at one k-point, with the atoms relaxed from where r²SCAN left them after a search in PBEsol, and corrected for its size, with r²SCAN's changes of energy in a larger supercell of 144 atoms", "program": "VASP 6.6.1, with our DFT code for the band gap and the permittivities, and pydefect 0.10.1 for the correction", "known_error": "Twelve levels of V to Ni in five semiconductors, none an oxide or halide, lay 0.2 eV too near the valence band on average and up to 0.75; those tests had no larger supercell and no relaxation in the hybrid. This method failed a later check on impurities of many sorts, though it would have passed without the cases in Ge. It missed 11 of 52 measured levels, and we allowed at most a fifth. With each missed one put at a band edge, it was off by 17% of the gap on average, and a guess of mid-gap by 24%. That leaves out 54 more, which it hadn't settled or hadn't been run for. Of the 33 in hosts other than Ge it missed 2, and was off by 9%, against that guess's 24%."}, "notes": ["Charges from +3 to −1 were calculated, in a supercell of 60 atoms whose images lie 9.6 Å apart. There, at one mean-value k-point, away from Γ, VASP relaxed twelve defect structures with PBEsol, and then, with r²SCAN, the best at each charge that the defect held. A relaxation stops, often at its first step in the second functional, once it is predicted to gain under 4 meV more in the first or 8 meV in the second, and that gain is counted. One that runs out of steps may have up to 50 meV left. The size correction (after Kumagai and Oba) uses a static permittivity of 18 to 75 by axis.", "Where Cu has a partly filled d or f shell, its levels are less sure, since its starting structures and spins come from semilocal functionals, and a hybrid too can misplace such a shell.", "No charge more positive than +3 was calculated, though it may reach one, so a level may be missing. Each charge's spin was chosen at a k-point that splits degenerate levels, and in PBEsol unless another came close there, so a higher one may be the true one. Only its likeliest places were calculated, so a lower one may have been missed. Only the nearest neighbours are listed, so longer bonds may be left out.", "The remaining notes are on the crystal's structure and ground state.", "The gap in r²SCAN is typically 20 to 30% too narrow, by our tests."], "caution": "Some of these results are doubtful; see the notes after them.", "values": {"host_band_gap_eV": 5.72, "stable_charges": [3, 2, 1, -1], "further_charges_may_be_stable": true, "transition_levels": [{"charges": "+3/+2", "above_valence_band_eV": 1.04, "below_conduction_band_eV": 4.68}, {"charges": "+2/+1", "above_valence_band_eV": 2.28, "below_conduction_band_eV": 3.43}, {"charges": "+1/-1", "above_valence_band_eV": 5.12, "below_conduction_band_eV": 0.6}], "capture_of_a_carrier": {"charge_before": 2, "captures": "electron", "zero_phonon_line_eV": 3.43, "relaxation_energy_eV": 1.55, "mean_phonon_energy_meV": 58, "huang_rhys_factor": 26.6, "classical_barrier_to_nonradiative_capture_eV": 0.57, "emission_peak_if_radiative_eV": 1.88, "emission_width_at_300_K_eV": 0.79}}, "structure": {"origin_choice": 2, "cell": {"a": 3.601, "c": 5.228}, "sites": [["Zr", "2a", 0.75, 0.25, 0.75], ["O", "4d", 0.25, 0.25, 0.0532]], "relaxed_in": "r²SCAN", "starting_structure": "a calculated one from the Materials Project"}, "ground_state": {"method": "r²SCAN", "program": "our DFT code", "energy_above_hull_meV_per_atom": 27, "magnetic_order": "none"}, "notes_on_the_results": {"notes": ["VASP then relaxed the perfect cell and five of the defect's structures in HSE06, on the same lattice. The perfect cell's atoms hardly moved. The valence-band top is the perfect cell's highest level, moved by r²SCAN's step from its k-point to the true top. The gap of 5.72 eV is HSE06's by our DFT code on r²SCAN's structure, plus the 0.01 eV by which relaxing widened it at the cell's k-point.", "With r²SCAN, VASP also relaxed the states that are stable or nearly so in a larger supercell, of 144 atoms whose images lie 12.7 Å apart, and corrected them likewise. That changed their energies by −0.37 eV at +3, −0.23 eV at +2, −0.06 eV at +1, −0.04 eV at 0 and −0.08 eV at −1. HSE06 wasn't run in that cell, and its energies at those charges are given the same changes. A still larger cell might move a level by up to as much again, either way.", "As the Fermi level rises through the gap, the defect's charge goes from +3 to +2, then +1, then −1. (+3/+2) lies 1.04 eV above the valence-band top and 4.68 eV below the conduction-band bottom. (+2/+1) lies 2.28 eV above the valence-band top and 3.43 eV below the conduction-band bottom. (+1/−1) lies 5.12 eV above the valence-band top and 0.60 eV below the conduction-band bottom. It takes more than one electron at once (negative U), and there the charge 0 lies 0.38 eV higher.", "Counting from the valence-band top, the study from r²SCAN's energies, in HSE06's gap of 5.71 eV on r²SCAN's structure, has (+3/+2) at 1.46 eV; (+2/+1) at 2.23 eV; (+1/−1) at 5.02 eV.", "At a charge of +1, it has 8 O at 2.07 to 2.44 Å. At a charge of +2, with one unpaired electron and 62% of the atoms' spin on one Cu, it has 6 O at 1.94 to 2.32 Å. At a charge of −1, it has 4 O at 2.03 to 2.41 Å. At a charge of +3, it has 4 O at 1.81 to 1.85 Å.", "The defect's own relaxation in HSE06 gained 0.03 eV at +3, 0.02 eV at +2, 0.01 eV at +1, 0.02 eV at 0 and 0.03 eV at −1.", "At a charge of +2 the defect can capture an electron from the conduction-band bottom, which frees 3.43 eV. The atoms then move, by 5.7 amu^½ Å in mass-weighted distance, and give 1.55 eV to phonons, so the emission peaks at 1.88 eV. Of that relaxation, 0.41 eV is the correction for the cell's size, mostly for the ions' polarisation beyond it. The motion and its forces are only those within the cell. By the forces that set off that motion, the phonons' mean energy is 58 meV, and so the Huang–Rhys factor is 27. That makes the band 0.71 eV wide at half its height in the cold, and 0.79 eV at 300 K. The two states' parabolas cross 0.57 eV up, which is the classical barrier to capture without light. Any error in HSE06's gap passes into these energies. Stiff modes rule the phonons' mean energy, so the Huang–Rhys factor is a lower bound. This isn't the light of a transition within Cu's own d or f shells, which wasn't calculated. In our one test, HSE06 put the emission of C in GaN 0.6 eV too low.", "HSE06 often makes so wide a gap too narrow, by a few tenths of an eV or, in the widest, by over 2 eV, so levels may lie further from one edge or both than is given, and one just inside the true gap may be missed.", "The functionals r²SCAN, HSE06 and DD-RSH-CAM agree that this defect can turn positive (a donor level) or negative (an acceptor level), and that it is stable at a charge of +3, +2, +1 and −1. A level counts here however deep it is, and needn't dope the crystal. Further charges may be stable in each. Of the levels that can be compared, (+2/+1) differs most: r²SCAN, HSE06 and DD-RSH-CAM put it 39%, 40% and 54% of the way up their gaps, and differ by 15% of the gap. These results aren't independent: each hybrid starts from r²SCAN's structures and spins and tries no other charge, and r²SCAN takes HSE06's band edges.", "Across a series of dopants between the atoms in this crystal, r²SCAN, HSE06 and DD-RSH-CAM mostly agree on the trend of the levels that all three give as values. Among 11 dopants, 33 pairs of those levels have the same charges and lie at least 5% of the gap apart in some functional, and all three put 28 of these pairs in the same order. That leaves out any level that one of them doesn't settle, on which they may agree less. On whether a dopant can turn positive, negative, both or neither anywhere in the gap, they agree for 10 of the 11 whose stable charges all three give.", "The remaining notes are on the crystal's structure and ground state.", "The crystal lies 27 meV per atom above another structure of this formula, a measured one (COD 2300296) in space group P2_1/c."]}, "run_times": {"this_property": ["Our DFT code, r²SCAN single point (6 atoms, 150 k-points): 6 s on 4 vCPUs (Intel Xeon).", "Our DFT code, HSE06 single point with band energies (6 atoms, 72 k-points, bands at 4 k-points): 11 s on 16 vCPUs (AMD EPYC).", "Our DFT code, r²SCAN single point with band energies (6 atoms, 256 k-points, bands at 4 k-points): 9 s on 4 vCPUs (Intel Xeon).", "Our DFT code, r²SCAN DFPT Γ-point phonons, permittivity and Born charges with their ground state (6 atoms, 150 k-points, further k-points of its own for the field's response): 19 s on 4 vCPUs (AMD EPYC).", "pydefect, finite-size charge corrections, 24 runs: 2 to 3 s each on 4 vCPUs, summing to 55 s.", "Its runs, timed or not, include those on the perfect crystal, and the semilocal search for the defect's structures."]}}